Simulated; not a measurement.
{"formula": "Na2Co2F7", "space_group": "C2/m", "property": "refractive index and optical absorption", "method": {"name": "r²SCAN+U by independent particles, moved to HSE06's gap, without excitons, local fields, phonons or spin–orbit coupling", "program": "dft", "known_error": "We have no test on magnets, and in our tests on 54 other crystals with direct gaps over 1.2 eV, it missed the refractive index measured below the gap by 3% on average."}, "notes": ["The onsets share the error of HSE06's gap. In our tests on 44 magnetic insulators of 3d metals, HSE06 missed the measured gap, mostly an edge of absorption, by 0.7 eV on average, and was usually too wide.", "Coordinates of k are in the reciprocal axes of the conventional cell.", "The remaining notes are on the crystal's structure and ground state.", "In our tests on five chlorides and bromides, the gap in r²SCAN with a U was up to 1.5 eV too narrow. We have tested no fluoride, whose gap may be several eV too narrow.", "r²SCAN+U can choose the wrong magnetic order, or give one to a crystal that really has none.", "With a U, an order of the d orbitals can distort a crystal far more than it really does."], "caution": "Some of these results are doubtful; see the notes after them.", "structure": {"cell": {"a": 12.65, "b": 7.22, "c": 7.414, "beta": 125.85}, "sites": [["Na", "2a", 0, 0, 0], ["Na", "2d", 0, 0.5, 0.5], ["Na", "4e", 0.25, 0.25, 0], ["Co", "2b", 0, 0.5, 0], ["Co", "2c", 0, 0, 0.5], ["Co", "4f", 0.25, 0.25, 0.5], ["F", "4i", 0.0892, 0, 0.8179], ["F", "4i", 0.2447, 0, 0.3866], ["F", "4i", 0.4092, 0, 0.1401], ["F", "8j", 0.1159, 0.3017, 0.174], ["F", "8j", 0.1168, 0.1996, 0.5592]], "relaxed_in": "r²SCAN+U (U = 2.3 eV on Co)", "starting_structure": "a guess, made by putting other elements into another crystal's structure, and relaxing or resizing it with learned potentials"}, "values": {"refractive_index_at_long_wavelengths": 1.6, "electronic_permittivity": 2.56, "refractive_index_at_589_nm": 1.85, "refractive_index_at_589_nm_by_polarisation": {"at 10° from c": 1.72, "along b": 1.82, "at 25° from a": 2.0}, "birefringence_at_long_wavelengths": 0.072, "birefringence_at_589_nm": 0.274, "abbe_number": null, "onset_of_direct_absorption_at_1_per_μm_eV": 2.16, "onset_above_band_gap_eV": 0.61, "onset_of_direct_absorption_at_10_per_μm_eV": 2.39, "direct_absorption_at_589_nm_per_μm": 0, "efficiency_of_an_ideal_solar_cell_0.5_μm_thick_by_direct_absorption_percent": 12.7}, "ground_state": {"method": "r²SCAN+U", "program": "dft", "energy_above_hull_meV_per_atom": 9, "magnetic_order": "ferrimagnetic"}, "notes_on_the_results": {"notes": ["Every transition is moved up by 1.25 eV, which makes the least direct gap 2.14 eV, as in HSE06. The band gap in HSE06 is 1.55 eV, and without a phonon or the flip of a spin nothing is absorbed between the two.", "The transition across r²SCAN+U's least direct gap, at the zone-boundary point k = (1, 0, 0), is weak: its Kane energy 2|p|²/m is 0.09 eV, as a mean over polarisations. No transition at that point up to 3.0 eV higher has a mean Kane energy of 1 eV.", "Some polarisation reaches 1 per μm at 2.14 eV, and at 2.27 eV all of them do, a spread of 0.13 eV. The first polarisation lies at 14° from a and the last along b, 90° apart.", "Up to 9 eV, the mean ε₂, smoothed by 0.1 eV, has 6 peaks, of which the lowest in energy and the most prominent are 1.3 at 2.4 eV, 1.9 at 3.1 eV, 0.92 at 5.1 eV and 1.2 at 7.2 eV.", "The mean index doesn't rise from 656 nm to 486, where it is 1.73 and 1.62, so it has no Abbe number.", "Sunlight (AM1.5G) offers 27.3 mA/cm² above the band gap of 1.55 eV, of which a film 500 nm thick on a mirror, with no reflection at its front, absorbs 11.3 by direct transitions. With only the radiative loss of a perfect absorber with that gap, a film's efficiency would be 12.7%. That is as uncertain as the absorption near the edge.", "The shift exceeds the gap that it corrects, so the strength of the absorption near the edge is uncertain. Where that absorption is strong, the index is uncertain too, even at long wavelengths. In a magnet one shift for all transitions is crude, and those within an ion's own shell, which colour many such crystals, are missing.", "The remaining notes are on the crystal's structure and ground state.", "The crystal's relaxation began in space group Imma with 22 atoms in the primitive cell, and didn't keep that symmetry."]}, "run_times": {"this_property": ["HSE06 single point with band energies (22 atoms, 3×3×3 k-mesh, bands at 8 k-points, spin-polarised): 2.8 min on 16 vCPUs (Intel Xeon).", "r²SCAN+U single point with independent-particle optics (22 atoms, 5×5×5 k-mesh, 184 bands, k·p interpolation between the k-points, spin-polarised): 65 s on 16 vCPUs (Intel Xeon).", "r²SCAN+U single point with independent-particle optics (22 atoms, 5×5×5 k-mesh, 1 k-point for the optics, 48 empty bands, spin-polarised): 98 s on 16 vCPUs (Intel Xeon).", "Together these used 89 vCPU-minutes."]}}